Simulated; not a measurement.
{"formula": "Y2Sc2Ga2O", "space_group": "I4/mmm", "property": "relaxed structure and formation energy", "method": {"name": "r²SCAN", "program": "dft", "known_error": "On alloys and other crystals with few anions or none in our tests, it missed measured formation enthalpies by 0.05 eV per atom and volumes by 1.5% on average. Its competing phases and elements may have used one too. Put on one zero, their energies agreed within 0.13 meV per atom in nine of ten, but about one magnetic run in fifty ended in another state."}, "notes": ["A learned potential took the relaxation's first steps, and DFT finished it. No distortion of lower symmetry was looked for, except any that an order of spins or orbitals brings, so the crystal may be unstable against one.", "The hull is built from a list of measured and predicted phases of these elements, in the same method. Most of those were relaxed by a learned potential and then loosely by DFT, which in a few left the potential's cell as it was.", "In our tests the cohesive energies of 22 transition metals missed by 0.4 eV per atom on average, and a compound carries its elements' errors in proportion.", "The states at the Fermi level are averaged over about 0.1 eV.", "Our list of phases has no other structure of this formula, so none was compared."], "values": {"formation_energy_eV_per_atom": -1.461, "energy_above_hull_meV_per_atom": 0, "cohesive_energy_eV_per_atom": 5.01, "band_gap_eV": 0.0, "states_at_fermi_level_per_eV_per_atom": 0.21, "unenhanced_sommerfeld_coefficient_mJ_per_K2_per_mol_of_atoms": 0.49, "density_g_per_cm3": 4.95, "volume_Å3_per_atom": 20.29, "magnetic_order": "none", "dimensions_of_bonding": 3, "is_polar": false, "nearest_neighbours_Å": {"Sc–O": 2.15, "Y–O": 2.59, "Sc–Ga": 2.94}, "neighbours": {"Y": "1 O at 2.59 Å, 5 Ga at 3.09 Å and 4 Sc at 3.37 Å", "Sc": "2 O at 2.15 Å (180° apart), 4 Ga at 2.94 Å, 4 Sc at 3.04 Å and 4 Y at 3.37 Å", "Ga": "4 Sc at 2.94 Å and 5 Y at 3.09 Å", "O": "4 Sc at 2.15 Å and 2 Y at 2.59 Å [OSc₄Y₂ octahedron]"}, "shortest_distances_of_other_pairs_Å": {"Y–Y": 3.94}, "lowest_mixture_of_other_formulas": [{"formula": "YScGa", "space_group": "Pnma", "share_of_atoms": 0.456, "formation_energy_eV_per_atom": -0.575, "structure_is_by_analogy": true}, {"formula": "Y2Sc3Ga4", "space_group": "P2_1/c", "share_of_atoms": 0.29, "formation_energy_eV_per_atom": -0.721, "structure_is_from": "Alexandria"}, {"formula": "Y3ScO6", "space_group": "R-3", "share_of_atoms": 0.23, "formation_energy_eV_per_atom": -3.873, "structure_is_by_analogy": true}, {"formula": "Sc3GaO", "space_group": "Pm-3m", "share_of_atoms": 0.023, "formation_energy_eV_per_atom": -1.639, "structure_is_from": "OQMD"}], "energy_above_that_mixture_meV_per_atom": -59}, "structure": {"cell": {"a": 4.295, "c": 15.4}, "sites": [["Y", "4e", 0, 0, 0.1685], ["Sc", "4c", 0, 0.5, 0], ["Ga", "4e", 0, 0, 0.3693], ["O", "2a", 0, 0, 0]], "relaxed_in": "r²SCAN", "before_relaxation": {"source": "a calculated one from the Alexandria database", "space_group": "I4/mmm", "cell": {"a": 4.316, "c": 15.427}, "sites": [["Y", "4e", 0, 0, 0.1697], ["Sc", "4c", 0, 0.5, 0], ["Ga", "4e", 0, 0, 0.3694], ["O", "2a", 0, 0, 0]]}}, "notes_on_the_results": {"notes": ["The formation energy is relative to hcp Y (ferromagnetic in r²SCAN, unlike the real metal; the moments lower it by about 40 meV per atom), hcp Sc (ferromagnetic in r²SCAN, unlike the real metal; the moments lower it by about 40 meV per atom), α-Ga and O₂ molecules.", "The relaxed crystal is itself among the listed phases, one from Alexandria.", "No lower state came from starting with parallel spins. The first, coarse run had moments, which died in the relaxation.", "It has no gap, as the valence and conduction bands overlap, by at least 0.35 eV."]}, "run_times": {"relaxation_and_ground_state": ["The learned potential PET-MAD, first guess at the structure, which DFT may not use (7 atoms): 11 s on 4 vCPUs (Intel Xeon).", "r²SCAN single point, 5 runs (7 atoms): from 7 s (243 k-points, light settings) to 16 s (243 k-points, spin-polarised, light settings) on 4 vCPUs (AMD EPYC), summing to 63 s.", "r²SCAN relaxation, 2 runs (7 atoms, 288 k-points, spin-polarised, 5 steps): 19 to 26 s each on 16 vCPUs (AMD EPYC).", "r²SCAN single point with band energies, 3 runs (7 atoms, 400 k-points): from 12 s (bands at 21 k-points) to 23 s (bands at 172 k-points) on 4 vCPUs (AMD EPYC), summing to 50 s.", "r²SCAN single point with band energies (7 atoms, 400 k-points, bands at 546 k-points): 13 s on 16 vCPUs (AMD EPYC).", "Together these used 24 vCPU-minutes."]}}